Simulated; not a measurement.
{"formula": "Sr2MnPt4Sn3", "space_group": "P-4m2", "property": "Mössbauer parameters", "of": {"nucleus": "119Sn"}, "method": {"name": "r²SCAN", "program": "dft", "known_error": "In our tests its isomer shifts missed 27 measured ones by 0.12 mm/s on average, and its splittings were typically a quarter off, and too large for tin(II)."}, "notes": ["The parameters are for atoms at rest. Velocities are for the γ ray of 23.87 keV. The splitting has the sign of eQVzz, for the excited level's tabulated quadrupole moment Q of −132 mb (Stone, IAEA, INDC(NDS)-0833, 2021). A site's number counts its element's sites in the structure's order.", "The hyperfine field rests on the calculated magnetic order, leaves out its orbital and dipolar parts, and isn't given as a value. At Sb in Pd₂MnSb it was 15% too large (Phys. Rev. C 13, OSTI 7362589).", "The isomer shift is against CaSnO₃ or SnO₂, from the density at the nucleus by a straight line that is fitted to the measured shifts of 27 sites. How well it ranks similar crystals hasn't been tested.", "Spin–orbit coupling is left out, which can move the gradients at and beside Pt and Sn. In our tests it moved some heavy elements' by next to nothing, and Bi's in Bi₂Se₃ by over half.", "The gradients are those of the magnetic state, whose order, uneven filling of the orbitals or slight distortion can give a site a gradient or an asymmetry that the structure's symmetry forbids.", "The remaining notes are on the crystal's structure and ground state.", "r²SCAN can give a metal moments that are too large, or that the real one lacks, and can choose the wrong order."], "values": {"sites": {"Sn1": {"isomer_shift_mm_per_s": 1.61, "quadrupole_splitting_mm_per_s": 0.12, "Vzz_1e21_V_per_m2": -1.47, "asymmetry": 0, "Vzz_axis": "along c", "contact_hyperfine_field_T": null}, "Sn2": {"isomer_shift_mm_per_s": 1.65, "quadrupole_splitting_mm_per_s": 0.24, "Vzz_1e21_V_per_m2": -2.85, "asymmetry": 0.41, "Vzz_axis": "along c (towards a neighbouring Pt)", "contact_hyperfine_field_T": null}}, "mean_isomer_shift_mm_per_s": 1.64}, "structure": {"cell": {"a": 4.617, "c": 10.61}, "sites": [["Sr", "2g", 0, 0.5, 0.254], ["Mn", "1a", 0, 0, 0], ["Pt", "1c", 0.5, 0.5, 0.5], ["Pt", "1d", 0, 0, 0.5], ["Pt", "2g", 0, 0.5, 0.8755], ["Sn", "1b", 0.5, 0.5, 0], ["Sn", "2g", 0, 0.5, 0.6268]], "relaxed_in": "r²SCAN", "starting_structure": "a calculated one from the Alexandria database"}, "ground_state": {"method": "r²SCAN", "program": "dft", "energy_above_hull_meV_per_atom": 43, "magnetic_order": "antiferromagnetic"}, "notes_on_the_results": {"notes": ["At Sn1 the calculation gives a contact hyperfine field of zero.", "At Sn2, a coarser mesh of k-points changes the quadrupole splitting by 0.01 mm/s.", "At Sn2 the calculation gives a contact hyperfine field of zero.", "By Löwdin's projections, Sn1's valence shell holds 1.40 s and 3.04 p electrons, of which the p orbital along the axis of Vzz holds 1.00 electrons, and the two across it 1.02 each on average; Sn2's valence shell holds 1.36 s and 2.82 p electrons, of which the p orbital along the axis of Vzz holds 0.93 electrons, and the two across it 0.94 each on average. These counts move charge from anions to cations, so they compare only between sites with like neighbours, and to about 0.03 electron. In our tests an imbalance of under 0.2 electron followed the gradient poorly. In a few test crystals an s electron was worth about +3.6 mm/s of shift, and a p electron −0.4."]}, "run_times": {"this_property": ["r²SCAN single point with electric field gradients, 2 runs (20 atoms, spin-polarised): 45 s (243 k-points) and 49 s (392 k-points) on 16 vCPUs (AMD EPYC).", "r²SCAN single point (20 atoms, 243 k-points, spin-polarised): 60 s on 16 vCPUs (AMD EPYC).", "Together these used 41 vCPU-minutes."]}}